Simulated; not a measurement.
{"formula": "La2Fe3Al9", "space_group": "C2/c", "property": "Bader charges", "method": {"name": "r²SCAN, with Bader's analysis of the density", "program": "our DFT code", "known_error": "In our tests on over 100 crystals, our DFT code's and VASP's mean charges of an element differed by 0.01 e in the median, and by about 0.3 e at most, in perchlorates, where our DFT code's match a calculation with all the electrons."}, "notes": ["Sites are numbered by element in the order of the structure's list, and are given only where an element's atoms differ by 0.05 e or more.", "A Bader charge is not an oxidation state: in a salt it's usually smaller, and in an alloy it also counts how the atoms share the space.", "Our own script averages the atoms' charges, and gives any maximum of the density on a bond between two like atoms of a non-metal or metalloid to those atoms.", "Electrons between the atoms, as in an electride, count as an atom's unless the density has a maximum there.", "The remaining notes are on the crystal's structure and ground state.", "r²SCAN puts the magnetic metals Cr, Fe and Co too low in energy beside many of their compounds, so one that has been made can seem unstable, most of all where that element is among its competing phases.", "A non-collinear magnetic order, of which none was calculated, may be lower.", "r²SCAN can give a metal moments that are too large, or that the real one lacks, and can choose the wrong order."], "structure": {"cell": {"a": 13.363, "b": 7.516, "c": 10.73, "beta": 114.75}, "sites": [["La", "8f", 0.17, 0.0798, 0.2468], ["Fe", "4c", 0.25, 0.25, 0], ["Fe", "8f", 0.0834, 0.2379, 0.5027], ["Al", "4e", 0, 0.3659, 0.25], ["Al", "8f", 0.0612, 0.0926, 0.9266], ["Al", "8f", 0.0938, 0.4186, 0.0386], ["Al", "8f", 0.1008, 0.3219, 0.7474], ["Al", "8f", 0.2211, 0.4173, 0.4353]], "relaxed_in": "r²SCAN", "starting_structure": "a calculated one from the Alexandria database"}, "values": {"mean_charges_e": {"La": 1.18, "Fe": -1.7, "Al": 0.31}, "charges_of_unlike_sites_e": {"Fe1": -1.64, "Fe2": -1.73, "Al1": 0.17, "Al2": 0.44, "Al3": 0.46, "Al4": 0.09, "Al5": 0.3}, "mean_basin_volumes_Å3": {"La": 21.7, "Fe": 21.8, "Al": 15.1}}, "ground_state": {"method": "r²SCAN", "program": "our DFT code", "energy_above_hull_meV_per_atom": 94, "magnetic_order": "ferrimagnetic"}, "run_times": {"this_property": ["Our DFT code, r²SCAN single point with Bader charges (28 atoms, 196 k-points, spin-polarised): 88 s on 16 vCPUs (AMD EPYC)."]}}